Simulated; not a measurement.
{"formula": "Rb2NaMoCl6", "space_group": "Fm-3m", "property": "magnetocrystalline anisotropy and orbital moments", "method": {"name": "r²SCAN with spin–orbit coupling, in the projected form, by second variation", "program": "dft", "known_error": "On insulators with first-row d³ or high-spin d⁵ ions in our tests, it missed the measured anisotropy by up to 0.35 meV per magnetic atom. On eight of those in the DFT code, second variation missed by up to 0.13 meV, which was half of that crystal's measured value, and gave the wrong sign for one with a tiny anisotropy. r²SCAN has no unique form for spins that can tilt. On 60 random magnets with small cells, in the DFT code but with older PAW data and coarser k-meshes, the spin–orbit part in its multicollinear form, which we trust less, differed from the projected form's by a median of 21%, and had the other sign for 6. In the projected form, second variation came within 10% of self-consistent runs for 56 of the 58 of those that had both."}, "notes": ["Spin–orbit coupling is added to the collinear state by second variation. In r²SCAN the spin moments within atomic spheres are Mo ±2.06 μB. This calculation leaves out the U, so its moments and gap differ from the ground state's. Without spin–orbit coupling, and on a rough k-mesh, the gap is about 2.4 eV.", "With 4d and 5d ions we have set three insulators against measurements, whose sizes are uncertain by a factor of two or three. For SrRu₂O₆ and NaOsO₃ r²SCAN gave the measured easy axis, but a smaller size, by up to about five times, or fifteen with canting left out. For (NH₄)₂ReF₆, with rubidium standing in for its ammonium, it gave about twice the size that a powder's susceptibility suggests, and the other sign.", "The anisotropy is for 0 K, and includes the dipolar energy. We haven't tested the orbital moments against measurements.", "The remaining notes are on the crystal's structure and ground state.", "r²SCAN+U+rVV10 can choose the wrong magnetic order, or give one to a crystal that really has none."], "caution": "The crystal's structure or ground state is in some doubt; see the notes after the results.", "values": {"anisotropy_constant_MJ_per_m3": 0.0024, "anisotropy_energy_meV_per_magnetic_atom": 0.004, "easy_axis": "c", "direction_is_clear_of_the_known_error": false, "orbital_moments_μB": {"spins along c": {"Mo": -0.053, "Cl": 0.002}, "spins along a": {"Mo": -0.053, "Cl": 0.002}}}, "structure": {"cell": {"a": 10.241}, "sites": [["Rb", "8c", 0.25, 0.25, 0.25], ["Na", "4a", 0, 0, 0], ["Mo", "4b", 0.5, 0.5, 0.5], ["Cl", "24e", 0.26, 0, 0]], "relaxed_in": "r²SCAN+U+rVV10 (U = 2.7 eV on Mo)", "starting_structure": "a calculated one from the Materials Project"}, "ground_state": {"method": "r²SCAN+U+rVV10", "program": "dft", "energy_above_hull_meV_per_atom": 0, "magnetic_order": "antiferromagnetic"}, "notes_on_the_results": {"notes": ["In the calculated order, spins are opposed in 2/3 of the Mo–Mo pairs at 7.24 Å and in none at 10.24 Å. The real crystal's pattern can be another.", "The easy axis comes out as c. Spins at right angles to it, along a, cost 0.0040 meV per magnetic atom more, so K = 0.0024 MJ/m³. K is less than semilocal functionals usually miss by in an insulator, so which direction is easier isn't settled. The order has less symmetry than the crystal, and this is for the domain whose spins are reversed by the shortest step along [011] and kept by that along [110].", "In meV per magnetic atom, the energy along a less that along c is made of +0.0100 from spin–orbit coupling in second variation and −0.0059 from the dipolar fields between the atoms (without a sample's shape). Half the change in each element's spin–orbit energy is Rb +0.0001, Na +0.0000, Mo +0.0108, Cl −0.0009. That splits what two elements cause together equally between them, and would add up to the first part if second order were exact.", "Orbital moments are means over a site's atoms, projected on orthogonalised (Löwdin) atomic orbitals, in second variation, and positive where parallel to the atom's spin.", "The dipolar part is summed over the spin density of the run without spin–orbit coupling. It leaves out each atom's field on itself, taking an atom to be all the points that lie nearest to it.", "In its projected form, r²SCAN sees the spin density only along the direction that is being tested, so a tilt of the spins away from that direction has no exchange field.", "The finest k-mesh has 256 points, with a smearing of 0.05 eV. The directions are compared by their free energies at that smearing. The PAW data and the cutoff, of 495 eV, are the defaults of the DFT code.", "The remaining notes are on the crystal's structure and ground state.", "The gap in r²SCAN+U+rVV10 may be too narrow, but a U on Mo or W can also open a gap in a crystal that is really a metal."]}, "run_times": {"this_property": ["r²SCAN single point (20 atoms, 32 k-points, spin-polarised): 22 s on 4 vCPUs (Intel Xeon).", "NumPy and SciPy, dipolar sum over the spin density: 21 s on 4 vCPUs (Intel Xeon).", "r²SCAN single point with force-theorem magnetic anisotropy, continued from the converged state, 2 runs (20 atoms, 32 k-points, spin-polarised): 70 s and 2.6 min (256-point k-mesh for the non-self-consistent bands) on 4 vCPUs (Intel Xeon).", "Together these used 18 vCPU-minutes."]}}